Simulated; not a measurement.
{"formula": "Zr6CO2N3", "space_group": "C2/m", "property": "Bader charges", "method": {"name": "r²SCAN, with Bader's analysis of the density", "program": "our DFT code", "known_error": "In our tests on over 100 crystals, our DFT code's and VASP's mean charges of an element differed by 0.01 e in the median, and by about 0.3 e at most, in perchlorates, where our DFT code's match a calculation with all the electrons."}, "notes": ["Sites are numbered by element in the order of the structure's list, and are given only where an element's atoms differ by 0.05 e or more.", "A Bader charge is not an oxidation state: in a salt it's usually smaller, and in an alloy it also counts how the atoms share the space.", "Our own script averages the atoms' charges, and gives any maximum of the density on a bond between two like atoms of a non-metal or metalloid to those atoms.", "Electrons between the atoms, as in an electride, count as an atom's unless the density has a maximum there."], "structure": {"cell": {"a": 5.653, "b": 9.823, "c": 5.63, "beta": 109.5}, "sites": [["Zr", "4i", 0.2348, 0, 0.7408], ["Zr", "8j", 0.2464, 0.1591, 0.2626], ["C", "2a", 0, 0, 0], ["O", "4g", 0, 0.3307, 0], ["N", "2d", 0, 0.5, 0.5], ["N", "4h", 0, 0.1697, 0.5]], "relaxed_in": "r²SCAN", "starting_structure": "a calculated one from the Alexandria database"}, "values": {"mean_charges_e": {"Zr": 1.89, "C": -2.28, "O": -1.53, "N": -1.99}, "charges_of_unlike_sites_e": {"Zr1": 1.82, "Zr2": 1.92}, "mean_basin_volumes_Å3": {"Zr": 12.0, "C": 14.2, "O": 12.0, "N": 12.4}}, "ground_state": {"method": "r²SCAN", "program": "our DFT code", "energy_above_hull_meV_per_atom": 72, "magnetic_order": "none"}, "run_times": {"this_property": ["Our DFT code, r²SCAN single point with Bader charges (12 atoms, 600 k-points): 14 s on 16 vCPUs (AMD EPYC)."]}}